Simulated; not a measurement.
{"formula": "Cu2CdGeS4", "space_group": "Pmn2_1", "property": "quasiparticle band gap", "method": {"name": "G₀W₀ from r²SCAN with the DFT code's correction for the incomplete basis, without phonons or spin–orbit coupling, but for the values that name the coupling", "program": "The DFT code, with the basis correction from", "known_error": "In our tests on 40 compounds of Cu, G₀W₀ from r²SCAN with the basis correction and the self-energy's diagonal alone missed 26 measured band gaps by 0.3 eV on average (by 14% in the median) and by 0.8 at worst, and was too wide in 6 and too narrow in 20. It lay from 0.19 eV below to 0.78 eV above the 14 measured optical gaps, which excitons can lower, and differed from them by 7% in the median. Spin–orbit coupling was included in those tests."}, "notes": ["For the gap with spin–orbit coupling, each band edge is moved as the coupling moves it in r²SCAN."], "values": {"band_gap_eV": 1.64, "gap_type": "direct", "valence_top_at": "Γ", "conduction_bottom_at": "Γ", "least_direct_gap_eV": 1.64, "numerical_error_eV": 0.26, "quasiparticle_weight_at_valence_top": 0.7, "quasiparticle_weight_at_conduction_bottom": 0.77, "gap_between_the_same_states_in_r²SCAN_eV": 0.81, "gap_between_the_same_states_with_bare_exchange_eV": 9.8, "band_gap_with_spin_orbit_eV": 1.63, "least_direct_gap_with_spin_orbit_eV": 1.63}, "measured": ["The measured band gap is 2.05 eV, at 290 K, by optical absorption, on a single crystal, taken here to be of the form with space group Pmn2_1 (quoted by Berarma et al., Semiconductor Science and Technology, 2016).", "A measured gap includes the effects of vibrations and of spin–orbit coupling, which usually narrow it, and an optical one is lower again by the exciton's binding. Where the gap is indirect, a value that isn't said to be direct or indirect may be the lowest direct gap.", "Measured: band gap 2.05 eV (orthorhombic wurtzite-like, quoted from earlier experiment).", "Measured: band gap 2.05 eV (orthorhombic).", "Measured: band gap 2.04 eV (powder, external quantum efficiency edge).", "Measured: band gap 2.0 eV (wurtz-stannite, 300 K, average or recommended value)."], "structure": {"cell": {"a": 7.698, "b": 6.536, "c": 6.294}, "sites": [["Cu", "4b", 0.2492, 0.172, 0], ["Cd", "2a", 0, 0.3423, 0.4983], ["Ge", "2a", 0, 0.6776, 0.9958], ["S", "2a", 0, 0.3451, 0.9027], ["S", "2a", 0, 0.7047, 0.3523], ["S", "4b", 0.2304, 0.8449, 0.8629]], "relaxed_in": "r²SCAN", "starting_structure": "a measured one from the Crystallography Open Database"}, "ground_state": {"method": "r²SCAN", "program": "dft", "energy_above_hull_meV_per_atom": 0, "band_gap_eV": 0.81, "magnetic_order": "none"}, "notes_on_the_results": {"notes": ["On 32 k-points, with the screening and the empty bands cut off at 100 eV, G₀W₀'s gap is an unconverged 1.18 eV between the final edge states. Extrapolating the mesh, from 16 and 32 points, changes that by +0.06 eV. The DFT code's own correction for the incomplete basis, taken from two further runs on that finer mesh, one without it and one with it and with the program's own choice of bands and screening cutoff, changes it by +0.40 eV. The numerical error is about ±0.26 eV, mostly from the basis. The basis's share of that error isn't measured for this crystal, but is taken as 40% of the correction, and at least 0.25 eV.", "The compact d levels of Cu converge very slowly with the basis in GW, so where they form a band edge, the gap rests on the DFT code's correction for that basis, and may be off by a few tenths of an eV.", "Spin–orbit coupling changes r²SCAN's gap by under 0.02 eV.", "As is usual, this G₀W₀ takes only the self-energy's diagonal, and linearises the quasiparticle equation. The weights Z are from the runs without the basis correction.", "The DFT code gives the quasiparticle levels and their correction for the basis, and our own scripts extrapolate them in k-points and interpolate them onto a denser mesh of k-points."]}, "run_times": {"this_property": ["G₀W₀@r²SCAN quasiparticle energies with their ground state, 2 runs (16 atoms, 815 bands, 100 eV screening cutoff): 4.5 min (16 k-points) and 44 min (32 k-points) on 16 vCPUs (Intel Xeon).", "r²SCAN single point with band energies, 2 runs (16 atoms, 72 k-points): 30 s (bands at 1 k-point) and 36 s (bands at 6 k-points) on 4 vCPUs (Intel Xeon).", "G₀W₀@r²SCAN quasiparticle energies without the basis correction, with their ground state (16 atoms, 32 k-points, 815 bands, 100 eV screening cutoff): 12 min on 4 vCPUs (Intel Xeon).", "G₀W₀@r²SCAN quasiparticle energies with the basis correction, with their ground state (16 atoms, 32 k-points, 510 bands, 100 eV screening cutoff): 10 min on 4 vCPUs (Intel Xeon).", "r²SCAN+SOC single point with band energies (16 atoms, 48 k-points, with a search for the band edges): 13 min on 16 vCPUs (Intel Xeon).", "Together these used 18 vCPU-hours."]}}